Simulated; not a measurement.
{"formula": "C10H10N2O3", "space_group": "P-1", "property": "orbital make-up of the electronic states", "method": {"name": "r²SCAN+rVV10, with Löwdin's projections of the states", "program": "our DFT code", "known_error": "In our tests on 61 crystals, our DFT code and VASP agreed within 0.05 eV on a centre and 1 point on a share nine times in ten, but another choice of orbitals often changes a share by 10 to 60% of itself, and typically moves a centre by 0.1 eV, or by 0.3 for an early metal's d and 0.7 for a metal's p."}, "notes": ["Our DFT code projects the states on free atoms' orbitals, made orthogonal by Löwdin's method, and our own script averages over energy, so counts and shares are approximate.", "A shell's centre is the mean energy of the middle 80% of its filled states, over all its element's atoms, and its marks are the means around their 10% and 90% points. Its count includes its share of the bonds, so a formally empty shell has one too.", "Energies are from the valence-band top, and states are counted down to −12 eV. A shell may have gaps between its marks, so its centre is a mean and needn't be a level. Weight in a distant band can pull a mark far out, and the centre too.", "The shares of the highest filled and the lowest empty state are means over any states that are degenerate with them. Those within 0.3 eV can differ, since a flatter band nearby can outweigh that state.", "The rest of the states lies in shells that aren't named, such as most elements' outer s, or in no orbital, as between the atoms.", "The remaining notes are on the crystal's structure and ground state.", "In a crystal of molecules, the gap in r²SCAN+rVV10 was typically 35 to 45% narrower than by G₀W₀ in our tests."], "caution": "Some of these results are doubtful; see the notes after them.", "structure": {"cell": {"a": 7.445, "b": 7.213, "c": 8.632, "alpha": 65.92, "beta": 86.34, "gamma": 83.4}, "sites": [["C", "2i", 0.0099, 0.2261, 0.1986], ["C", "2i", 0.1044, 0.2054, 0.058], ["C", "2i", 0.107, 0.185, 0.3455], ["C", "2i", 0.1622, 0.6896, 0.1033], ["C", "2i", 0.1801, 0.7055, 0.817], ["C", "2i", 0.2483, 0.6454, 0.2712], ["C", "2i", 0.2614, 0.6679, 0.9712], ["C", "2i", 0.2889, 0.1211, 0.3534], ["C", "2i", 0.29, 0.1398, 0.0677], ["C", "2i", 0.3797, 0.0961, 0.215], ["H", "2i", 0.0396, 0.2043, 0.4537], ["H", "2i", 0.0911, 0.2481, 0.8064], ["H", "2i", 0.2109, 0.388, 0.5604], ["H", "2i", 0.2198, 0.6909, 0.5829], ["H", "2i", 0.3602, 0.0927, 0.4674], ["H", "2i", 0.3597, 0.1263, 0.9582], ["H", "2i", 0.3864, 0.312, 0.6619], ["H", "2i", 0.4042, 0.6205, 0.9892], ["H", "2i", 0.404, 0.6064, 0.7133], ["H", "2i", 0.5223, 0.0424, 0.2244], ["O", "2i", 0.1418, 0.6508, 0.3883], ["O", "2i", 0.2694, 0.2691, 0.6516], ["O", "2i", 0.4167, 0.606, 0.277], ["N", "2i", 0.0155, 0.2503, 0.911], ["N", "2i", 0.2765, 0.6788, 0.6915]], "relaxed_in": "r²SCAN+rVV10", "starting_structure": "a measured one from the Crystallography Open Database"}, "values": {"filled_shells": {"C 2p": {"electrons_per_atom": 2.6, "centre_eV": -5.17, "lower_mark_eV": -9.7, "upper_mark_eV": -1.2}, "H 1s": {"electrons_per_atom": 0.6, "centre_eV": -6.57, "lower_mark_eV": -10.0, "upper_mark_eV": -3.5}, "O 2p": {"electrons_per_atom": 4.8, "centre_eV": -3.28, "lower_mark_eV": -7.3, "upper_mark_eV": -0.9}, "N 2p": {"electrons_per_atom": 3.8, "centre_eV": -6.04, "lower_mark_eV": -10.2, "upper_mark_eV": -0.8}}, "shares_within_0.3_eV_of_the_valence_band_top_percent": {"C 2p": 57, "N 2p": 39, "O 2p": 3, "the rest": 1}, "shares_within_0.3_eV_of_the_conduction_band_bottom_percent": {"C 2p": 69, "N 2p": 18, "O 2p": 8, "H 1s": 1, "the rest": 4}, "shares_of_the_highest_filled_state_percent": {"C 2p": 57, "N 2p": 39, "O 2p": 3, "the rest": 1}, "shares_of_the_lowest_empty_state_percent": {"C 2p": 70, "N 2p": 17, "O 2p": 8, "H 1s": 1, "the rest": 4}}, "ground_state": {"method": "r²SCAN+rVV10", "program": "our DFT code", "energy_above_hull_meV_per_atom": 137, "magnetic_order": "none"}, "notes_on_the_results": {"notes": ["What a shell has below the lowest energy that is counted, as in the 2s bands of N, O and F, is left out, so its count can be short. That limit may run through a band here, so the marks and centres of H 1s and N 2p may depend on it.", "The remaining notes are on the crystal's structure and ground state.", "Its volume ends 7% smaller than in the measured structure from which it began. The calculation leaves out thermal and zero-point expansion."]}, "run_times": {"this_property": ["Our DFT code, r²SCAN+rVV10 single point with density of states (50 atoms, 4×4×4 k-mesh, 504-point k-mesh for the density of states): 1.7 min on 16 vCPUs (AMD EPYC)."]}}